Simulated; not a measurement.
{"formula": "Ti4Rh3Pd", "space_group": "Pmma", "property": "magnetic ground state among collinear orders", "method": {"name": "r²SCAN", "program": "dft", "known_error": "On metals with no moment on V to Ni or in an f shell in our tests, it told rightly whether a magnet has a net moment or is an antiferromagnet in 4 of 7, gave moments to 7 of 18 that have no magnetic order, and made weak magnets' moments several times too large. Its competing phases and elements may have used any of our builds. Put on one zero, their energies agreed within 0.13 meV per atom in nine of ten, but about one magnetic run in fifty ended in another state."}, "notes": ["The moments are spins alone, and a site's is that within a sphere whose radius is about 0.4 of its atom's shortest bond.", "A label such as Ti1 counts that element's sites, in the structure's order."], "caution": "Some of these results are doubtful; see the notes after them.", "structure": {"cell": {"a": 8.941, "b": 5.787, "c": 4.621}, "sites": [["Ti", "4g", 0, 0.2459, 0], ["Ti", "4k", 0.25, 0.2461, 0.4365], ["Rh", "2c", 0, 0, 0.5], ["Rh", "2e", 0.25, 0, 0.9167], ["Rh", "2f", 0.25, 0.5, 0.9254], ["Pd", "2d", 0, 0.5, 0.5]], "relaxed_in": "r²SCAN", "starting_structure": "a calculated one from the Alexandria database"}, "values": {"magnetic_order": "antiferromagnetic", "kind_of_order_is_decided_in_this_method": true, "net_moment_μB_per_formula_unit": 0.0, "site_moments_μB": {"Ti1": [0.07, -0.07], "Ti2": [0.24, -0.24]}, "list_of_orders": [{"order": "the ground state's order (spins opposed in all of the Ti2–Ti2 pairs at 4.50 Å and all at 4.62 Å)", "energy_meV_per_magnetic_atom": -4.0}, {"order": "parallel spins (0.1 μB on Ti)", "energy_meV_per_magnetic_atom": 0}, {"order": "spins opposed in all of the Ti2–Ti2 pairs at 4.50 Å and none at 4.62 Å", "energy_meV_per_magnetic_atom": 0.9}, {"order": "no moments", "energy_meV_per_magnetic_atom": 2.3}]}, "ground_state": {"method": "r²SCAN", "program": "dft", "energy_above_hull_meV_per_atom": 40}, "notes_on_the_results": {"notes": ["By their coarse meshes of k-points, the list's energies can be several meV off.", "Spins are parallel out to 2.94 Å, and opposed in all of the Ti2–Ti2 pairs at 4.51 Å and in all at 4.62 Å. Only some starts reach its moments, and DFT often gives such a metal moments that the real one lacks, so this one's may not be real.", "This is the lowest state found from ten collinear starts. The list's distances and energies, per magnetic atom, are from rougher runs with fewer k-points, on the structure relaxed from parallel spins. With the two compared states relaxed and with the full k-points, this state lies 5.0 meV per magnetic atom below parallel spins. The atoms that count as magnetic here are half of the Ti."]}}